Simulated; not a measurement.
{"series": "Films of CuSn (space group P6_3/mmc) with diffuse faces", "what_changes": "the face and the current's direction", "about": "These values are gathered from the members' own records, and the series may have further members that aren't given here. A pair of members is compared in the methods that have both. The methods disagree on it if two put it in opposite orders, each by more than any stated margin, and it's otherwise too close to tell if one is within that margin. Signs are counted likewise. A percentage is null where the mean size is within the margin. Agreement between methods doesn't show that they're right.", "quantities": [{"quantity": "the resistivity at 10 nm and 295 K, in µΩ cm", "methods_and_checks": ["Plane-wave PAW DFT, on perfect crystals, each at its functional's own 0 K lattice. Each film or square line is a flawless single crystal at 295 K, with the bulk's bands, and with walls that are assumed to scatter every electron diffusely. Grain boundaries, liners, surface states and confinement are left out, so the narrowest widths only show that model's limit. It's solved in the relaxation-time approximation, in which each state takes the transport time of the nearest patch of the Fermi surface in the bulk's full Boltzmann solution for scattering by phonons. A mean is over 192 evenly spread orientations, as for long grains in series. This model passed its lab check on elemental metals' films. With diffuse faces the main method differed from 16 measured rises in resistivity of thin single-crystal films, of 6 elemental metals and nearly all from one laboratory, by 39% on average (12 too low), where our limit for passing is 50%, and gave about half of the one magnet's. It differed from 12 less certain values by a factor of 1.5 on average. An earlier study of this model missed a stricter limit on more films. Lines are unchecked. No compound has a firm check. The indices count a conventional cell whose a, b and c are 4.14, 4.14 and 5.02 Å."], "members": [{"member": "(0001), with the current along [11-20]", "r²SCAN": 10.9, "PBEsol": 10.2, "RPBE": 11.7, "r²SCAN with spin–orbit coupling": 11.1}, {"member": "(0001), with the current at right angles to [11-20]", "r²SCAN": 10.9, "PBEsol": 10.2, "RPBE": 11.7, "r²SCAN with spin–orbit coupling": 11.1}, {"member": "(10-10), with the current along [-12-10]", "r²SCAN": 9.63, "PBEsol": 8.97, "RPBE": 10.6, "r²SCAN with spin–orbit coupling": 9.81}, {"member": "(10-10), with the current at right angles to [-12-10]", "r²SCAN": 12.1, "PBEsol": 11.5, "RPBE": 13.8, "r²SCAN with spin–orbit coupling": 12.3}, {"member": "(11-20), with the current along [0001]", "r²SCAN": 12.4, "PBEsol": 11.9, "RPBE": 14.3, "r²SCAN with spin–orbit coupling": 12.6}, {"member": "(11-20), with the current at right angles to [0001]", "r²SCAN": 9.48, "PBEsol": 8.96, "RPBE": 10.8, "r²SCAN with spin–orbit coupling": 9.72}, {"member": "(10-11), with the current along [-12-10]", "r²SCAN": 9.86, "PBEsol": 9.27, "RPBE": 10.9, "r²SCAN with spin–orbit coupling": 10.1}, {"member": "(10-11), with the current at right angles to [-12-10]", "r²SCAN": 10.9, "PBEsol": 10.3, "RPBE": 12.2, "r²SCAN with spin–orbit coupling": 11.1}], "agreement": {"margin": 0.1, "all methods": {"on_each_member's_sign": {"agree": 8, "disagree": 0}, "on_each_pair's_order": {"agree": 23, "disagree": 1, "too_close_to_tell": 4}}, "PBEsol against r²SCAN": {"on_each_member's_sign": {"agree": 8, "disagree": 0}, "on_each_pair's_order": {"agree": 24, "disagree": 0, "too_close_to_tell": 4}, "mean_difference": -0.609, "mean_absolute_difference_as_percent_of_the_mean_size": 5.7, "mean_absolute_difference_in_changes_between_members_as_percent_of_their_mean_size": 7.0}, "RPBE against r²SCAN": {"on_each_member's_sign": {"agree": 8, "disagree": 0}, "on_each_pair's_order": {"agree": 23, "disagree": 1, "too_close_to_tell": 4}, "mean_difference": 1.23, "mean_absolute_difference_as_percent_of_the_mean_size": 11.4, "mean_absolute_difference_in_changes_between_members_as_percent_of_their_mean_size": 37.6}, "r²SCAN with spin–orbit coupling against r²SCAN": {"on_each_member's_sign": {"agree": 8, "disagree": 0}, "on_each_pair's_order": {"agree": 24, "disagree": 0, "too_close_to_tell": 4}, "mean_difference": 0.207, "mean_absolute_difference_as_percent_of_the_mean_size": 1.9, "mean_absolute_difference_in_changes_between_members_as_percent_of_their_mean_size": 1.7}}}]}